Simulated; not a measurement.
{"formula": "SrMg2Zn2Ga2", "space_group": "R-3m", "property": "plasma frequency and Fermi velocity", "method": {"name": "r²SCAN", "program": "The DFT code and BoltzTraP2 26.3.1", "known_error": "In our tests on 28 metals, its plasma frequencies missed the measured ones by 13% in the median and were mostly too high, most of all in the magnets Fe and FeSn, at 1.7 and 2.6 times the measured."}, "notes": ["BoltzTraP2 interpolated the bands from 144 irreducible k-points. The sums over the Fermi surface are at 300 K, without spin–orbit coupling. The plasma frequency is Drude's, unscreened. All electrons are taken to have one mean free path λ, which isn't calculated. Correlations that make electrons heavier are left out."], "structure": {"cell": {"a": 4.39, "c": 26.678}, "sites": [["Sr", "3a", 0, 0, 0], ["Mg", "6c", 0, 0, 0.1359], ["Zn", "6c", 0, 0, 0.4213], ["Ga", "6c", 0, 0, 0.2479]], "relaxed_in": "r²SCAN", "starting_structure": "a calculated one from the Alexandria database"}, "values": {"plasma_frequency_eV": 4.34, "rms_fermi_velocity_1e5_m_per_s": 7.93, "resistivity_times_mean_free_path_1e-16_ohm_m2": 21.6, "lowest_plasma_frequency_eV": 3.01, "highest_plasma_frequency_eV": 4.87, "resistivity_times_mean_free_path_along_best_axis_1e-16_ohm_m2": 18.1, "resistivity_times_mean_free_path_along_worst_axis_1e-16_ohm_m2": 35.4}, "ground_state": {"method": "r²SCAN", "program": "dft", "energy_above_hull_meV_per_atom": 12, "magnetic_order": "none"}, "notes_on_the_results": {"notes": ["The plasma frequency is 4.87 eV in the ab plane and 3.01 along c, with a root mean square of 4.34. On their own k-mesh, these sums have 0.24 states per eV and atom at the Fermi level.", "The resistivity times λ is 18.1 × 10⁻¹⁶ Ω m² in the ab plane and 35.4 along c, with a harmonic mean of 21.6."]}, "run_times": {"this_property": ["r²SCAN single point with band energies, 2 runs (7 atoms, 392 k-points): 19 s (bands at 66 k-points) and 21 s (bands at 144 k-points) on 4 vCPUs (AMD EPYC).", "r²SCAN single point with band energies (7 atoms, 392 k-points, bands at 320 k-points): 15 s on 16 vCPUs (AMD EPYC).", "BoltzTraP2, band interpolation and Boltzmann transport, 2 runs (7 atoms, 5 bands): 9 s (144 irreducible k-points) and 10 s (66 irreducible k-points) on 4 vCPUs (AMD EPYC).", "Together these used 7.9 vCPU-minutes."]}}